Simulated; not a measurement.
{"formula": "Rb2OsO2Br4", "space_group": "I4/mmm", "property": "band gap", "method": {"name": "HSE06, without phonons or spin–orbit coupling, but for the values that name the coupling", "program": "dft", "known_error": "In our tests on 13 compounds of Ru, Rh or Os without moments, to which it gave under 2.3 eV, HSE06's gap was always wider than the measured one, by 0.35 eV on average."}, "notes": ["If this gap lies between the filled and the empty d levels of Os, excitations within that shell can absorb light far below it.", "The change that spin–orbit coupling makes to the gap is from HSE06 made self-consistent with it.", "Coordinates of k are in the reciprocal axes of the conventional cell."], "structure": {"cell": {"a": 7.414, "c": 9.222}, "sites": [["Rb", "4d", 0, 0.5, 0.25], ["Os", "2a", 0, 0, 0], ["O", "4e", 0, 0, 0.1879], ["Br", "8h", 0.2442, 0.2442, 0]], "relaxed_in": "r²SCAN+rVV10", "starting_structure": "a calculated one, made by putting other elements into a structure from the Materials Project or the Crystallography Open Database and relaxing it with the learned potential PET-OMat"}, "values": {"band_gap_eV": 2.88, "gap_type": "direct", "valence_top_at": "zone-boundary point k = (0.5, 0.5, 0)", "conduction_bottom_at": "zone-boundary point k = (0.5, 0.5, 0)", "least_direct_gap_eV": 2.88, "band_gap_with_spin_orbit_eV": 2.88, "least_direct_gap_with_spin_orbit_eV": 2.88}, "ground_state": {"method": "r²SCAN+rVV10", "program": "dft", "energy_above_hull_meV_per_atom": 31, "band_gap_eV": 1.9, "band_gap_with_spin_orbit_eV": 1.89, "magnetic_order": "none"}, "run_times": {"this_property": ["HSE06 single point with band energies (9 atoms, 45 k-points, bands at 4 k-points): 14 s on 16 vCPUs (Intel Xeon).", "HSE06 single point (9 atoms, 16 k-points): 7 s on 16 vCPUs (AMD EPYC).", "HSE06+SOC single point (9 atoms, 16 k-points): 38 s on 16 vCPUs (Intel Xeon).", "Together these used 16 vCPU-minutes."]}}